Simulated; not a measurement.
{"formula": "Rb2KNpCl6", "space_group": "P2_1/c", "property": "relaxed structure and formation energy", "method": {"name": "r²SCAN+U (U = 1 eV on Np)", "program": "dft", "known_error": "On 18 oxides and halides of Np and Pu in our tests, each left out of the fit of its elements' energies, it missed measured formation enthalpies by 0.04 eV per atom on average, but, partly against estimated enthalpies, it put some halides 0.05 to 0.27 too low."}, "notes": ["A learned potential took the relaxation's first steps, and DFT finished it. No distortion of lower symmetry was looked for, except any that an order of spins or orbitals brings, so the crystal may be unstable against one.", "The values with spin–orbit coupling rest on a further run, with no atom moved and the spins started along c. All the others leave it out.", "The hull is built from a list of measured and predicted phases of these elements, in the same method. Most of those were relaxed by a learned potential and then loosely by DFT, which in a few left the potential's cell as it was.", "The energies of the metals with a U, and of O₂, F₂ and Cl₂, each have a shift that is fitted to measured formation enthalpies.", "In our tests on halides, partly against estimated enthalpies, the method favoured trivalent Np too much, by up to 0.25 eV per atom, which bears on the energy above the hull.", "A label such as Cl1 counts that element's sites, in the structure's order.", "The formation energy is relative to bcc Rb, bcc K, Np's fitted energy and Cl₂'s fitted energy.", "Our list of phases has no other structure of this formula, so none was compared.", "The moments on neptunium are the spins alone, without the orbital moment, which opposes the spin and is usually as large or larger. The real moments on neptunium, and their order, may be quite different, or they may vanish.", "Neptunium has no stable isotope, so this crystal is radioactive.", "The formation energy isn't corrected for spin–orbit coupling.", "In our tests on NpO₂ and PuO₂, the gap in r²SCAN+U was 0.9 to 1.4 eV too narrow (against the measured gaps in McCleskey et al., J. Appl. Phys. 113, 013515, 2013).", "With spin–orbit coupling a gap in r²SCAN+U is usually too narrow, so it needn't be nearer the real one than the gap without.", "r²SCAN+U can choose the wrong magnetic order, or give one to a crystal that really has none."], "caution": "Some of these results are doubtful; see the notes after them.", "values": {"formation_energy_eV_per_atom": -2.339, "energy_above_hull_meV_per_atom": 21, "band_gap_eV": 2.85, "gap_is_direct": false, "least_direct_gap_eV": 2.86, "density_g_per_cm3": 3.2, "volume_Å3_per_atom": 34.25, "magnetic_order": "ferromagnetic", "kind_of_order_is_decided_in_this_method": false, "net_moment_μB_per_formula_unit": 4.0, "band_gap_with_spin_orbit_eV": 2.72, "dimensions_of_bonding": 3, "is_polar": false, "nearest_neighbours_Å": {"Np–Cl": 2.75, "K–Cl": 3.07, "Rb–Cl": 3.29}, "neighbours": {"Rb": "8 Cl at 3.29 to 3.95 Å [1 more Cl at 4.61 Å]", "K": "6 Cl (2 at 3.07, 2 at 3.09 and 2 at 3.11 Å) [KCl₆ octahedron, angles 86 to 94°]", "Np": "6 Cl (2 at 2.75 and 4 at 2.76 Å) [NpCl₆ octahedron]", "Cl1": "1 Np at 2.75 Å, 1 K at 3.07 Å and 2 Rb at 3.29 Å", "Cl2": "1 Np at 2.76 Å, 1 K at 3.09 Å and 3 Rb (1 at 3.32, 1 at 3.51 and 1 at 3.91 Å)", "Cl3": "1 Np at 2.76 Å, 1 K at 3.11 Å and 3 Rb (1 at 3.34, 1 at 3.54 and 1 at 3.95 Å)"}, "lowest_mixture_of_other_formulas": [{"formula": "Rb2NpCl5", "space_group": "Pnma", "share_of_atoms": 0.8, "formation_energy_eV_per_atom": -2.394, "structure_is_by_analogy": true}, {"formula": "KCl", "space_group": "Fm-3m", "share_of_atoms": 0.2, "formation_energy_eV_per_atom": -2.226, "structure_is_from": "the Materials Project"}], "energy_above_that_mixture_meV_per_atom": 21}, "structure": {"cell": {"a": 7.634, "b": 8.166, "c": 13.452, "beta": 125.23}, "sites": [["Rb", "4e", 0.2762, 0.0733, 0.7498], ["K", "2a", 0, 0, 0], ["Np", "2d", 0.5, 0, 0.5], ["Cl", "4e", 0.149, 0.0463, 0.2645], ["Cl", "4e", 0.2671, 0.6853, 0.0565], ["Cl", "4e", 0.3854, 0.2162, 0.0612]], "relaxed_in": "r²SCAN+U (U = 1 eV on Np)", "before_relaxation": {"source": "a calculated one from the Alexandria database", "space_group": "P2_1/c", "cell": {"a": 7.764, "b": 8.191, "c": 13.572, "beta": 124.89}, "sites": [["Rb", "4e", 0.2745, 0.067, 0.7514], ["K", "2a", 0, 0, 0], ["Np", "2d", 0.5, 0, 0.5], ["Cl", "4e", 0.1562, 0.0454, 0.2684], ["Cl", "4e", 0.2757, 0.6873, 0.0571], ["Cl", "4e", 0.3837, 0.2208, 0.0608]]}}, "notes_on_the_results": {"notes": ["The magnetic order is undecided, since the lowest states are too close to rank with confidence. The spins lie 7.6 Å or more apart and hardly couple, so they would be paramagnetic at all but the lowest temperatures.", "Occupations of the f shells' natural orbitals, out of 1 for each spin, with U = 1 eV on Np: Np, majority 1.00 × 4, 0.04 × 2, 0.01 and minority 0.04 × 2, 0.03, 0.01 × 3, 0.00. These 5f orbitals are found without spin–orbit coupling, which would mix them, so the real states are combinations of them.", "The electrons with a U may settle in several states, and this is the lowest that a search found in this cell.", "The band gap is indirect, from Γ to the zone-boundary point k = (0.5, 0, −1). Both edges of the gap belong to the majority spin. The least direct gap within one spin lies at the zone-boundary point k = (0.5, 0, −1). Here k is in the reciprocal axes of the conventional cell."]}, "run_times": {"relaxation_and_ground_state": ["The learned potential PET-OMat, first guess at the structure, which DFT may not use (20 atoms): 7 s on 4 vCPUs (AMD EPYC).", "r²SCAN+U single point, 12 runs (spin-polarised): from 9 s (20 atoms, 12 k-points, light settings) to 2.7 min (40 atoms, 36 k-points) on 16 vCPUs, summing to 12 min.", "r²SCAN+U single point, 4 runs (20 atoms, spin-polarised, light settings): from 48 s (8 k-points) to 72 s (16 k-points) on 4 vCPUs (Intel Xeon), summing to 3.9 min.", "r²SCAN+U search for the lowest filling of the orbitals, 2 runs (20 atoms, 4 k-points, spin-polarised, light settings): 61 s to 2.5 min each on 4 vCPUs (Intel Xeon).", "r²SCAN+U relaxation (20 atoms, 18 k-points, spin-polarised, 7 steps): 4.9 min on 16 vCPUs (Intel Xeon).", "r²SCAN+U single point with band energies, 3 runs (20 atoms, spin-polarised): from 45 s (12 k-points, bands at 16 k-points) to 77 s (72 k-points, bands at 69 k-points) on 16 vCPUs, summing to 3.0 min.", "r²SCAN+U+SOC single point with band energies, 2 runs (20 atoms, 12 k-points): 4.8 min (bands at 16 k-points) and 37 min (with a search for the band edges over many further k-points) on 16 vCPUs.", "Together these used 17 vCPU-hours."]}}